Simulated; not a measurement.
{"material": "amorphous SiO₂/largely crystalline HfO₂ with an oxide layer of 75% B and 25% P", "family": "dipole layers between amorphous silica and largely crystalline hafnia", "design": {"dopant": "P", "codopant": "B", "share": 75}, "added_cations_1e14_per_cm2": {"B": 5.44, "P": 1.81}, "method": "Learned potentials made this structure. NEP89 quenched the two films, and PET-MAD relaxed them, and then, with every mass set to 25 u, melted the middle of the stack at 5000 K, held it at 3200 K for 4.5 ps, cooled it to 1400 K in 9 ps and then to 100 K, and relaxed it. r²SCAN at 500 eV (PAW, Γ point, dipole correction) then relaxed it for up to 12 steps, towards 0.12 eV/Å. Atoms tagged 0 stayed where the potentials put them, and those tagged 2 moved as one body. The undoped stacks' and crystalline oxides' values were calculated beforehand in the DFT code, with the same PAW files. A threshold shift is the vacuum step of a blank, which is the same stack with a layer of HfO₂, less this stack's. In trials with P alone, no chain of bonds joined the silica to the hafnia in 3 of 16 cells. The shift of such a cell is that of two separate faces with the oxide between them, and not of a bonded gate stack.", "check_against_measurements": "This method missed its check: for six elements, differences between mean shifts were 0.32 V off, where 0.25 was allowed and predicting no change gives 0.44. That supports a large change's direction, and not its size. The other quantities are unchecked. No measured shift was compared for B. No measured shift was compared for P.", "limits": "There is no silicon channel, gate metal or fixed charge, and the layer was put at the interface by hand. The potentials have no explicit long-range electrostatics. PET-MAD's energies favour large dipoles more than r²SCAN's do, so it probably exaggerates differences between layers. The slab's free faces can set its gap. The melt's height is fixed by an assumed volume for each oxide, which the added thickness mostly repeats.", "note": "This is one small glass. Its step scatters from glass to glass by 0.6 to 1.2 V, depending on the layer, so only the mean of many is a prediction. A state's shares are as the DFT code divides it among the atoms, and another division would give other shares.", "zero_of_the_shifts": "The blank only adds HfO₂ to HfO₂, which should shift nothing, yet its vacuum step lies 0.26 ± 0.05 V from that of the stack with no layer, for an unknown cause. So the zero of these shifts is unsure by about that much, and those from the blank were mostly more negative than the measured ones.", "threshold_shift_of_all_cells_V": {"mean": -0.31, "standard_error": 0.099, "cells": 124, "mean_from_the_stack_with_no_layer": -0.061}, "r2SCAN": {"vacuum_step_hafnia_less_silica_eV": -2.098, "slab_gap_eV": 3.832, "highest_filled_state_shares": {"Si": 0.01, "O": 0.94, "Hf": 0.03, "B": 0.01, "P": 0.0}, "lowest_empty_state_shares": {"Si": 0.0, "O": 0.45, "Hf": 0.55, "B": 0.0, "P": 0.0}, "threshold_shift_V": 0.558, "largest_force_left_eV_per_angstrom": 0.084, "dopants": {"B": {"effective_coordination_number": 2.9, "oxygen_bond_angstrom": 1.371, "share_of_its_oxygens_on_Si": 0.24, "share_of_its_oxygens_on_Hf": 0.65}, "P": {"effective_coordination_number": 3.9, "oxygen_bond_angstrom": 1.529, "share_of_its_oxygens_on_Si": 0.14, "share_of_its_oxygens_on_Hf": 0.57}}, "Si_O_Si_bridges": 44, "oxygens_on_one_Si": 8, "O_O_bonds": 0}, "structure_from_the_learned_potentials": {"cell_angstrom": [10.5, 10.5, 30.0], "elements": "Si O Si O O O O Si Si Si O Si Si O O O O O Si O O O Si Si O O Si O O Si Si O Si O O O O O Si O O Si O O O O O Si Si O O O O Si Si O O O O O O Si Si O O O O Si O Si O O O Hf Hf O Hf Hf O Hf Hf O O O O O O O O O Hf Hf Hf O O O O O O O Hf Hf Hf Hf O O O O Hf O O O Hf O O Hf O O O O O Hf O O O O O Hf O O O O Hf O Hf Hf Hf Hf O O O O O Hf B O B O O O O O O O O B P O O B P O O B B O", "tags": "1111100100001101100111010101011000010011100001010010110000011100101110112221112112112111112221111212111212121111121222121121221211121111121112211111111111111111111111", "positions_angstrom": [[6.365, 6.856, 10.027], [10.001, 8.72, 12.841], [1.583, 4.328, 10.965], [6.636, 2.058, 12.417], [7.249, 0.387, 10.173], [4.228, 0.771, 6.363], [3.615, 0.023, 8.718], [10.493, 6.694, 10.501], [8.544, 1.323, 6.479], [1.654, 8.799, 6.984], [7.317, 7.693, 6.461], [6.32, 3.353, 6.516], [7.145, 5.568, 12.931], [7.374, 3.274, 10.238], [10.498, 6.438, 8.905], [6.691, 6.126, 11.444], [9.125, 7.457, 11.0], [3.289, 8.769, 6.814], [4.272, 9.977, 7.333], [6.52, 8.448, 10.138], [0.937, 0.886, 12.604], [8.657, 7.123, 18.157], [1.027, 1.058, 6.195], [5.926, 3.045, 9.546], [3.034, 5.487, 8.38], [5.027, 1.978, 10.359], [7.544, 6.204, 7.103], [1.181, 7.604, 11.222], [8.376, 9.32, 8.344], [5.203, 1.408, 11.868], [7.913, 2.896, 11.732], [3.107, 3.1, 7.49], [0.102, 6.146, 7.325], [7.594, 2.522, 5.931], [7.888, 10.376, 6.064], [9.389, 2.147, 11.527], [9.104, 5.886, 6.796], [1.35, 9.315, 8.525], [2.177, 1.935, 12.997], [9.782, 10.474, 10.29], [0.239, 5.227, 11.157], [2.081, 4.222, 8.025], [1.308, 1.248, 7.8], [0.946, 4.78, 7.017], [2.177, 1.953, 5.416], [1.707, 3.254, 12.147], [8.712, 1.345, 8.124], [6.717, 9.669, 11.129], [7.343, 9.203, 7.064], [6.665, 4.953, 6.523], [8.104, 4.258, 12.601], [1.139, 9.95, 5.936], [5.429, 10.285, 11.87], [3.927, 5.499, 9.723], [8.544, 0.18, 9.248], [5.803, 9.532, 7.455], [6.145, 2.661, 7.994], [0.892, 7.412, 6.675], [7.179, 6.339, 8.682], [5.917, 5.018, 13.854], [1.467, 3.706, 9.453], [0.125, 1.061, 11.195], [2.012, 0.276, 8.912], [4.918, 3.121, 5.678], [2.943, 5.23, 10.983], [10.025, 1.533, 5.834], [1.537, 0.989, 10.279], [0.882, 7.89, 12.792], [5.088, 4.403, 9.604], [3.613, 2.255, 6.189], [4.747, 6.858, 9.804], [7.861, 9.199, 12.169], [2.061, 9.598, 22.735], [9.067, 7.927, 23.865], [0.328, 5.49, 22.256], [2.072, 1.91, 19.705], [9.061, 2.598, 21.669], [7.345, 5.528, 18.33], [9.076, 4.501, 22.762], [3.759, 1.517, 15.777], [5.573, 7.872, 20.215], [7.318, 6.682, 23.993], [4.163, 3.407, 15.892], [7.392, 1.035, 21.455], [5.565, 1.534, 23.439], [2.338, 3.937, 18.444], [2.05, 9.828, 19.134], [0.554, 2.286, 18.048], [5.731, 1.105, 15.709], [8.659, 4.078, 18.334], [3.808, 0.199, 23.272], [7.309, 0.198, 23.283], [5.564, 7.935, 23.858], [3.871, 8.846, 20.411], [3.83, 3.557, 21.247], [7.403, 8.974, 20.192], [3.451, 1.082, 17.638], [3.819, 9.121, 24.575], [5.554, 1.51, 19.772], [9.068, 1.531, 23.455], [0.432, 0.449, 19.419], [8.267, 7.389, 15.679], [3.836, 0.287, 19.38], [3.828, 5.493, 22.255], [4.13, 6.081, 20.278], [2.066, 1.535, 23.437], [7.299, 6.239, 20.311], [2.056, 7.028, 22.058], [5.673, 4.559, 15.765], [3.714, 1.001, 21.432], [10.486, 9.03, 20.135], [5.53, 4.636, 18.049], [2.08, 2.632, 21.72], [5.578, 4.507, 22.752], [8.97, 1.479, 19.462], [0.306, 0.197, 23.282], [5.558, 7.027, 22.052], [3.817, 6.68, 23.996], [3.549, 10.04, 15.016], [0.313, 9.117, 24.583], [9.751, 1.23, 15.799], [7.161, 0.387, 19.452], [7.307, 9.12, 24.584], [0.295, 6.408, 20.367], [2.077, 4.505, 22.754], [0.318, 6.676, 24.002], [7.318, 3.562, 21.195], [7.332, 5.491, 22.255], [0.307, 3.566, 21.221], [5.724, 7.309, 18.284], [7.388, 1.088, 17.489], [5.566, 9.6, 22.723], [3.661, 5.41, 18.39], [10.099, 10.185, 17.667], [9.019, 2.386, 17.508], [9.109, 7.589, 20.026], [5.565, 2.58, 21.64], [2.063, 7.93, 23.864], [2.397, 6.975, 18.491], [7.181, 2.984, 16.19], [0.279, 1.04, 21.424], [9.07, 7.024, 22.057], [9.061, 9.594, 22.738], [1.9, 7.933, 20.07], [6.024, 8.538, 17.646], [0.801, 6.545, 13.654], [2.821, 6.499, 15.882], [7.861, 6.754, 13.808], [4.008, 6.055, 16.37], [9.277, 9.222, 15.504], [1.153, 9.98, 15.69], [10.026, 6.405, 15.672], [2.577, 7.903, 15.792], [3.786, 1.645, 12.631], [5.572, 9.643, 18.5], [8.969, 8.429, 11.996], [10.115, 10.294, 16.134], [2.195, 1.999, 14.58], [1.799, 5.683, 15.574], [0.638, 6.204, 14.988], [2.337, 9.193, 15.003], [6.77, 8.615, 16.571], [7.207, 5.818, 16.339], [6.685, 1.699, 16.392], [1.688, 2.792, 18.647], [1.991, 8.85, 13.535]]}, "structure_after_r2SCAN": {"cell_angstrom": [10.5, 10.5, 30.0], "elements": "Si O Si O O O O Si Si Si O Si Si O O O O O Si O O O Si Si O O Si O O Si Si O Si O O O O O Si O O Si O O O O O Si Si O O O O Si Si O O O O O O Si Si O O O O Si O Si O O O Hf Hf O Hf Hf O Hf Hf O O O O O O O O O Hf Hf Hf O O O O O O O Hf Hf Hf Hf O O O O Hf O O O Hf O O Hf O O O O O Hf O O O O O Hf O O O O Hf O Hf Hf Hf Hf O O O O O Hf B O B O O O O O O O O B P O O B P O O B B O", "tags": "1111100100001101100111010101011000010011100001010010110000011100101110112221112112112111112221111212111212121111121222121121221211121111121112211111111111111111111111", "positions_angstrom": [[6.371, 6.864, 10.007], [10.167, 8.636, 12.792], [1.629, 4.299, 10.971], [6.708, 2.085, 12.423], [7.284, 0.374, 10.213], [4.228, 0.771, 6.363], [3.615, 0.023, 8.718], [10.531, 6.643, 10.483], [8.544, 1.323, 6.479], [1.654, 8.799, 6.984], [7.317, 7.693, 6.461], [6.32, 3.353, 6.516], [7.273, 5.544, 12.81], [7.41, 3.24, 10.21], [10.498, 6.438, 8.905], [6.743, 6.08, 11.368], [9.18, 7.406, 11.006], [3.289, 8.769, 6.814], [4.272, 9.977, 7.333], [6.541, 8.442, 10.197], [0.988, 0.85, 12.596], [8.944, 6.967, 17.931], [1.027, 1.058, 6.195], [5.943, 3.033, 9.547], [3.034, 5.487, 8.38], [5.076, 1.951, 10.382], [7.544, 6.204, 7.103], [1.27, 7.558, 11.08], [8.376, 9.32, 8.344], [5.289, 1.395, 11.889], [7.986, 2.878, 11.69], [3.107, 3.1, 7.49], [0.102, 6.146, 7.325], [7.594, 2.522, 5.931], [7.888, 10.376, 6.064], [9.456, 2.133, 11.508], [9.104, 5.886, 6.796], [1.35, 9.315, 8.525], [2.232, 1.892, 12.995], [9.806, 10.465, 10.271], [0.28, 5.19, 11.166], [2.081, 4.222, 8.025], [1.308, 1.248, 7.8], [0.946, 4.78, 7.017], [2.177, 1.953, 5.416], [1.78, 3.22, 12.152], [8.712, 1.345, 8.124], [6.807, 9.648, 11.187], [7.343, 9.203, 7.064], [6.665, 4.953, 6.523], [8.242, 4.25, 12.513], [1.139, 9.95, 5.936], [5.54, 10.281, 11.952], [3.943, 5.491, 9.714], [8.544, 0.18, 9.248], [5.803, 9.532, 7.455], [6.145, 2.661, 7.994], [0.892, 7.412, 6.675], [7.179, 6.339, 8.682], [6.054, 4.984, 13.721], [1.493, 3.692, 9.458], [0.162, 1.027, 11.188], [2.012, 0.276, 8.912], [4.918, 3.121, 5.678], [2.979, 5.21, 10.987], [10.025, 1.533, 5.834], [1.562, 0.992, 10.28], [1.066, 7.84, 12.654], [5.1, 4.387, 9.613], [3.613, 2.255, 6.189], [4.755, 6.857, 9.799], [7.996, 9.185, 12.181], [2.401, 9.392, 22.501], [9.407, 7.72, 23.631], [0.668, 5.284, 22.023], [2.404, 1.731, 19.484], [9.401, 2.39, 21.432], [7.666, 5.339, 18.107], [9.417, 4.294, 22.528], [3.998, 1.392, 15.568], [5.892, 7.695, 20.01], [7.658, 6.475, 23.759], [4.411, 3.268, 15.737], [7.72, 0.836, 21.227], [5.905, 1.328, 23.205], [2.649, 3.781, 18.275], [2.38, 9.652, 18.928], [0.882, 2.125, 17.833], [5.985, 0.966, 15.529], [8.991, 3.903, 18.096], [4.148, -0.007, 23.038], [7.649, -0.008, 23.05], [5.905, 7.729, 23.624], [4.195, 8.661, 20.212], [4.173, 3.356, 21.027], [7.733, 8.793, 19.966], [3.745, 0.903, 17.419], [4.16, 8.915, 24.341], [5.892, 1.331, 19.544], [9.408, 1.324, 23.221], [0.768, 0.275, 19.193], [8.523, 7.249, 15.509], [4.168, 0.108, 19.147], [4.168, 5.287, 22.021], [4.46, 5.889, 20.051], [2.407, 1.328, 23.203], [7.638, 6.043, 20.087], [2.396, 6.821, 21.824], [5.952, 4.383, 15.587], [4.053, 0.807, 21.207], [10.8, 8.85, 19.892], [5.84, 4.472, 17.84], [2.424, 2.43, 21.495], [5.918, 4.301, 22.518], [9.294, 1.319, 19.251], [0.647, -0.01, 23.048], [5.898, 6.82, 21.819], [4.157, 6.473, 23.762], [3.824, 9.928, 14.781], [0.653, 8.91, 24.35], [10.063, 1.062, 15.557], [7.497, 0.212, 19.217], [7.647, 8.913, 24.35], [0.626, 6.226, 20.137], [2.417, 4.298, 22.52], [0.658, 6.469, 23.768], [7.66, 3.363, 20.964], [7.673, 5.285, 22.021], [0.645, 3.366, 20.993], [6.021, 7.134, 18.08], [7.703, 0.929, 17.263], [5.906, 9.393, 22.489], [3.967, 5.248, 18.158], [10.391, 10.061, 17.462], [9.354, 2.214, 17.273], [9.432, 7.405, 19.797], [5.907, 2.377, 21.416], [2.404, 7.724, 23.63], [2.728, 6.828, 18.268], [7.482, 2.818, 15.957], [0.616, 0.837, 21.198], [9.41, 6.817, 21.823], [9.401, 9.388, 22.504], [2.218, 7.758, 19.85], [6.301, 8.364, 17.444], [1.119, 6.501, 13.525], [3.116, 6.35, 15.664], [8.035, 6.72, 13.646], [4.304, 5.911, 16.155], [9.549, 9.063, 15.347], [1.438, 9.766, 15.517], [10.274, 6.255, 15.478], [2.92, 7.746, 15.478], [3.876, 1.627, 12.681], [5.876, 9.471, 18.295], [9.08, 8.377, 11.996], [10.412, 10.135, 15.925], [2.283, 1.904, 14.583], [2.058, 5.554, 15.437], [0.916, 6.094, 14.833], [2.63, 9.059, 14.762], [7.016, 8.455, 16.351], [7.505, 5.633, 16.131], [6.975, 1.542, 16.176], [2.008, 2.627, 18.444], [2.226, 8.81, 13.293]]}, "run_times": ["melt and quench of 2 cells with the learned potential PET-MAD, 64 runs (166 atoms): 1,981 to 5,864 s each on 4 vCPUs (AMD EPYC, Intel Xeon).", "r²SCAN relaxation, 127 runs (166 atoms): 99 to 917 s each on 16 vCPUs (AMD EPYC, Intel Xeon).", "HSE06 single point, 4 runs (166 atoms): 399 to 1,049 s each on 16 vCPUs (AMD EPYC, Intel Xeon)."]}